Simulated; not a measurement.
{"formula": "YZrSn", "space_group": "P4/nmm", "property": "plasma frequency and Fermi velocity", "method": {"name": "r²SCAN", "program": "The DFT code and BoltzTraP2 26.3.1", "known_error": "In our tests on 28 metals, its plasma frequencies missed the measured ones by 13% in the median and were mostly too high, most of all in the magnets Fe and FeSn, at 1.7 and 2.6 times the measured."}, "notes": ["BoltzTraP2 interpolated the bands from 324 irreducible k-points. The sums over the Fermi surface are at 300 K, without spin–orbit coupling. The plasma frequency is Drude's, unscreened. All electrons are taken to have one mean free path λ, which isn't calculated. Correlations that make electrons heavier are left out.", "These are the figures of the magnetic order that is given, and can change much with that order."], "caution": "The crystal's structure or ground state is in some doubt; see the notes after the results.", "structure": {"origin_choice": 2, "cell": {"a": 4.377, "c": 8.235}, "sites": [["Y", "2c", 0.25, 0.25, 0.3399], ["Zr", "2a", 0.75, 0.25, 0], ["Sn", "2c", 0.25, 0.25, 0.7337]], "relaxed_in": "r²SCAN", "starting_structure": "a calculated one from the Alexandria database"}, "values": {"plasma_frequency_eV": 2.63, "rms_fermi_velocity_1e5_m_per_s": 3.41, "resistivity_times_mean_free_path_1e-16_ohm_m2": 25.8, "lowest_plasma_frequency_eV": 1.42, "highest_plasma_frequency_eV": 3.06, "resistivity_times_mean_free_path_along_best_axis_1e-16_ohm_m2": 19.5, "resistivity_times_mean_free_path_along_worst_axis_1e-16_ohm_m2": 72.4, "spin_polarisation_of_current_percent": 3}, "ground_state": {"method": "r²SCAN", "program": "dft", "energy_above_hull_meV_per_atom": 0, "magnetic_order": "ferromagnetic", "kind_of_order_is_decided_in_this_method": false}, "notes_on_the_results": {"notes": ["The plasma frequency is 3.06 eV in the ab plane and 1.42 along c, with a root mean square of 2.63.", "The resistivity times λ is 19.5 × 10⁻¹⁶ Ω m² in the ab plane and 72.4 along c, with a harmonic mean of 25.8.", "The mean plasma frequency is 1.89 eV for the majority spin and 1.83 eV for the minority spin, which add in squares. In these sums the two spins have 0.24 and 0.36 states per eV and atom, with root-mean-square velocities of 3.84 and 3.08 × 10⁵ m/s. With one relaxation time, the current's spin polarisation is 3%, in favour of the majority spin.", "The remaining notes are on the crystal's structure and ground state.", "The magnetic order is undecided, since the lowest states are too close to rank with confidence. DFT often gives a metal weak moments that the real one lacks, so this one's may not be real."]}, "run_times": {"this_property": ["r²SCAN single point with band energies, 5 runs (6 atoms, 512 k-points, spin-polarised): from 13 s (bands at 60 k-points) to 29 s (bands at 324 k-points) on 16 vCPUs (AMD EPYC), summing to 1.7 min.", "BoltzTraP2, band interpolation and Boltzmann transport, 3 runs (6 atoms, 12 bands): from 4 s (60 irreducible k-points) to 4 s (324 irreducible k-points) on 4 vCPUs (Intel Xeon), summing to 12 s.", "Together these used 29 vCPU-minutes."]}}